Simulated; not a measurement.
{"formula": "Li2BeSiS4", "space_group": "I-4", "property": "lattice thermal conductivity", "of": {"temperature_K": 600}, "method": {"name": "the phonons' Boltzmann equation with three-phonon, four-phonon and isotope scattering, and wave-like tunnelling between branches, on forces from r²SCAN", "program": "The DFT code, phono3py 4.13 and FourPhonon 1.3, with our own scripts for the force constants", "known_error": "In our test of r²SCAN near 300 K on 44 crystals that are bonded in three dimensions, it lay typically 13% above single crystals' measured values and 50% above polycrystals', and one in ten was off by a factor of 2."}, "notes": ["The crystal is taken as perfectly ordered, and any mixing of its elements on one kind of site, as in a solid solution, would usually lower the conductivity, and greatly if their masses differ widely.", "The conductivity is a mean over directions, for the perfect lattice as it is at 0 K, whether or not that survives to this temperature.", "The force constants were fitted to the forces in 178 randomly displaced supercells, with Born charges found by perturbation theory with r²SCAN.", "The strongest bonds set the cubic forces' share, which says little of a loosely held atom.", "The carriers' medians are weighted by the heat that each mode carries, and that of the free path needn't be the product of the other two. These medians follow whichever modes still carry the heat, so more scattering can raise them.", "Branches are counted from the lowest at each wavevector.", "The phonons' mesh has 1,210 wavevectors, and a listed mode's share of the heat is that of all its equivalent wavevectors together. The modes nearest Γ also stand for the longer waves that the mesh misses, so their shares, and those of the lowest frequencies, depend on the mesh. The four-phonon rates are sampled at random, so the lifetime and share of a mode that is scattered mostly that way can be far off.", "Tunnelling between branches is in the conductivity, and is left out of the shares of the heat and of the medians.", "Wavevectors q are in the reciprocal axes of the conventional cell.", "The remaining notes are on the crystal's structure and ground state.", "The gap in r²SCAN is typically 20 to 30% too narrow, by our tests."], "structure": {"cell": {"a": 5.488, "c": 9.454}, "sites": [["Li", "2a", 0, 0, 0], ["Li", "2c", 0, 0.5, 0.25], ["Be", "2b", 0, 0, 0.5], ["Si", "2d", 0, 0.5, 0.75], ["S", "8g", 0.2033, 0.2516, 0.6226]], "relaxed_in": "r²SCAN", "starting_structure": "a calculated one from the Alexandria database"}, "values": {"conductivity_W_per_m_K": 6.8, "conductivity_by_axis_W_per_m_K": {"a": 6.6, "b": 6.6, "c": 7.3}, "isotopically_pure_conductivity_W_per_m_K": 6.9, "conductivity_in_100_nm_grains_W_per_m_K": 4.7, "conductivity_by_axis_within_one_100_nm_grain_W_per_m_K": {"a": 4.5, "b": 4.5, "c": 4.9}, "frequency_below_which_heat_is_carried_in_100_nm_grains_cm-1": {"50%": 89, "90%": 199}, "percent_of_heat_by_the_lowest_three_branches_in_100_nm_grains": 74, "lattice_thermal_diffusivity_mm2_per_s": 3.1, "isochoric_heat_capacity_MJ_per_m3_K": 2.19, "heat_carriers": {"median_free_path_nm": 33, "median_speed_km_per_s": 3.5, "median_lifetime_ps": 8.5, "percent_of_heat_capacity_that_carries_half_the_heat": 1.2}, "frequency_below_which_heat_is_carried_cm-1": {"50%": 74, "90%": 178}, "percent_of_heat_by_frequency_cm-1": {"0 to 25": 2, "25 to 50": 28, "50 to 75": 22, "75 to 100": 19, "100 to 125": 9, "125 to 150": 5, "150 to 175": 4, "175 to 200": 4, "200 to 225": 3, "over 225": 4}, "percent_of_heat_by_branch": {"1": 30, "2": 30, "3": 21, "4": 4, "5": 3, "6": 3, "7 to 24": 9}, "modes_that_carry_the_most_heat": [{"branch": 2, "at": "q = (1/11, 0, 0)", "equivalent_wavevectors": 4, "frequency_cm-1": 25, "speed_km_per_s": 4.4, "lifetime_ps": 91, "percent_of_heat": 4.2}, {"branch": 3, "at": "q = (1/11, 0, 1/5)", "equivalent_wavevectors": 8, "frequency_cm-1": 62, "speed_km_per_s": 6.7, "lifetime_ps": 16, "percent_of_heat": 3.5}, {"branch": 1, "at": "q = (1/11, 0, 0)", "equivalent_wavevectors": 4, "frequency_cm-1": 17, "speed_km_per_s": 3.3, "lifetime_ps": 94, "percent_of_heat": 2.4}, {"branch": 3, "at": "q = (1/11, 0, 0)", "equivalent_wavevectors": 4, "frequency_cm-1": 36, "speed_km_per_s": 6.4, "lifetime_ps": 24, "percent_of_heat": 2.3}, {"branch": 2, "at": "q = (1/11, 0, 1/5)", "equivalent_wavevectors": 8, "frequency_cm-1": 39, "speed_km_per_s": 4.2, "lifetime_ps": 25, "percent_of_heat": 2.2}, {"branch": 2, "at": "q = (1/11, 1/11, 1/5)", "equivalent_wavevectors": 8, "frequency_cm-1": 42, "speed_km_per_s": 3.9, "lifetime_ps": 29, "percent_of_heat": 1.9}, {"branch": 3, "at": "q = (0, 0, 1/5)", "equivalent_wavevectors": 2, "frequency_cm-1": 42, "speed_km_per_s": 5.8, "lifetime_ps": 32, "percent_of_heat": 1.8}, {"branch": 1, "at": "q = (1/11, 0, 1/5)", "equivalent_wavevectors": 8, "frequency_cm-1": 25, "speed_km_per_s": 2.9, "lifetime_ps": 42, "percent_of_heat": 1.8}], "heat_capacity_weighted_anharmonic_linewidth_percent_of_frequency": 2.8, "that_linewidth_without_four_phonon_scattering_percent": 1.2, "cubic_forces_at_classical_thermal_displacements_percent_of_harmonic": 25, "four_phonon_percent_of_heat_carrying_phonons_scattering": 15, "tunnelling_percent_of_conductivity": 4}, "ground_state": {"method": "r²SCAN", "program": "dft", "energy_above_hull_meV_per_atom": 0, "magnetic_order": "none"}, "notes_on_the_results": {"notes": ["The conductivity would be 19% higher without four-phonon scattering, and unchanged in the relaxation-time approximation.", "Our own correction for the longest sound waves, which phono3py's mesh samples poorly, gives 11% of the conductivity.", "The grains' walls are taken to scatter every phonon. The conductivity in grains includes 0.25 W/(m K) of tunnelling, which was calculated again with the walls' scattering added to the modes' widths. The values by axis within one grain include tunnelling.", "Tunnelling isn't calculated again for the mean values without four-phonon scattering and with one isotope of each element, but is held at 0.24 W/(m K).", "By the fitted force constants, the lowest optical mode at Γ is 144 cm⁻¹, with 86% of its kinetic energy on S and 11% on Li; and the lowest mode of the waves that double the cell, at q = (1/2, 0, 1/2), is 80 cm⁻¹, with 74% of its kinetic energy on S and 14% on Si. A mode can be low because its atoms are heavy, so these shares needn't show which atom is held most loosely.", "A separate calculation of its harmonic spectrum, by frozen waves, found no imaginary mode at its own wavevectors."]}, "run_times": {"this_property": ["Drawing of randomly displaced supercells: 2 s on 4 vCPUs (AMD EPYC).", "r²SCAN single point, 52 runs: from 4 s to 20 s (both of those: 40 atoms, 12 k-points) on 16 vCPUs, summing to 8.3 min.", "r²SCAN single point, 130 runs: from 10 s (24 atoms, 12 k-points) to 42 s (40 atoms, 9 k-points) on 4 vCPUs (Intel Xeon), summing to 37 min.", "r²SCAN DFPT permittivity and Born charges with their ground state (8 atoms, 75 k-points, further k-points of its own for the field's response): 19 s on 4 vCPUs (Intel Xeon).", "phono3py and FourPhonon, phonon Boltzmann transport with three-phonon scattering and randomly sampled four-phonon processes, after a fit of force constants to given forces (8 atoms, 1,210 three-phonon q-points): 2.6 min on 16 vCPUs (AMD EPYC).", "Together these used 5.4 vCPU-hours."]}}